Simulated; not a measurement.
{"formula": "La2BiSb4", "space_group": "P-4m2", "property": "optical response and colour of a metal", "method": {"name": "r²SCAN+rVV10", "program": "dft", "known_error": "In our tests on 21 metals, its reflectance near 633 nm missed the measured one by 4 percentage points in the median, but by 19 to 28 in copper, TiN and AuAl₂, and in an earlier test by 38 in VN."}, "notes": ["The spectrum is that of independent particles, without local fields or spin–orbit coupling. The free electrons' damping isn't calculated, but taken as 0.1 eV. The transitions between bands are smeared by 0.1 eV, and their lifetimes, which would smooth peaks and dips, are left out.", "A reflectance is a flat surface's at normal incidence, and the colour is that of its mirror reflection in daylight. They and ε are means over polarisations. The film is free-standing and has that mean ε, and the sunlight is AM1.5G. The sphere is far smaller than the wavelength, and a value for a range is a mean over photon energy. The dip is the lowest clear local minimum from 390 to 750 nm, and its place is only rough.", "r²SCAN+rVV10 misplaces the f levels of La, so the transitions from or to them are unreliable.", "The lowest plasmon is taken as the first energy at which ε₁ rises through zero with an ε₂ under 2, or under 5 if that zero is sharp. The strongest peak of energy loss can lie far higher. Over 8 eV ε₁ often grazes zero, so the plasmon can be many eV wide, and another zero could have counted. Its energy hasn't been tested against measurement."], "structure": {"cell": {"a": 4.405, "c": 11.685}, "sites": [["La", "2g", 0, 0.5, 0.2835], ["Bi", "1a", 0, 0, 0], ["Sb", "1c", 0.5, 0.5, 0.5], ["Sb", "1d", 0, 0, 0.5], ["Sb", "2g", 0, 0.5, 0.8105]], "relaxed_in": "r²SCAN+rVV10", "starting_structure": "a calculated one from the Alexandria database"}, "values": {"unscreened_plasma_energy_of_free_electrons_eV": 3.16, "least_unscreened_plasma_energy_over_polarisations_eV": 1.23, "polarisation_of_plasmon_and_onset": "across c", "lowest_plasmon_eV": 14.32, "interband_onset_eV": null, "reflectance_percent": {"450 nm": 49, "550 nm": 42, "633 nm": 46, "650 nm": 46}, "permittivity_at_633_nm": {"ε1": 5.0, "ε2": 16}, "dip_in_reflectance": {"wavelength_nm": 540, "reflectance_percent": 42}, "interband_ε2": {"0.5 eV": 72, "0.75 eV": 46, "1 eV": 23, "1.25 eV": 17, "1.5 eV": 13, "2 eV": 16, "3 eV": 15, "5 eV": 8.6}, "colour_CIELAB": {"L*": 72, "a*": 4, "b*": -5, "C*": 6}, "sunlight_absorbed_by_an_opaque_piece_percent": 45, "daylight_through_a_10_nm_film_percent": 30, "width_of_hyperbolic_range_eV": 0.0, "absorption_of_a_small_sphere_in_water_um2_per_um3": {"400 to 700 nm": 16, "700 to 1350 nm": 6.8}, "mean_interband_ε2_from_800_to_2500_nm": 31}, "ground_state": {"method": "r²SCAN+rVV10", "program": "dft", "energy_above_hull_meV_per_atom": 84, "magnetic_order": "none"}, "notes_on_the_results": {"notes": ["The free electrons' plasma energy is 3.16 eV (3.8 across c and 1.2 along c). The plasmon is given for light polarised across c, where the crystal conducts best. That polarisation's ε₁ first rises through zero at 1.92 eV, but with an ε₂ of 9.8 that is too damped to count as a plasmon. The lowest zero that is sharp, or has little loss, is the plasmon at 14.32 eV.", "Up to 8 eV, the mean ε₂ of the transitions between bands has a local peak of 17 at 2.6 eV. For light polarised across c, the ε₂ of the transitions between bands is already over 1 at 0.3 eV, the lowest energy that is looked at, so no onset is given. A clear window, in which it stays under 1 just above the plasmon, is looked for only where the plasmon lies under 5 eV.", "At 633 nm, by axis, ε is 0.40 + 9.9i across c and 14 + 27i along c. Depending on the polarisation, it reflects 41% across c and 54% along c, a contrast of 13 points.", "The absorption of a small sphere of it in water has no strong, clear peak between 0.5 and 5 eV, but rises to 62 μm² per μm³ by 5 eV. The sphere's plasmon needs ε₁ near −3.5 and a small ε₂.", "From 0.3 eV, the lowest energy that is looked at, to 1.91 eV, ε₁ is negative for one polarisation and positive for another, and that is the widest of several such stretches. But to count as hyperbolic it has to be larger in size than ε₂ in both, and no such range is 0.05 eV wide. Within that stretch it comes nearest at 1.09 eV, where ε is −23 + 23i across c and 14 + 14i along c."]}, "run_times": {"this_property": ["r²SCAN+rVV10 single point with independent-particle optics (7 atoms, 256 k-points, 128-point k-mesh for the optics, 135 bands, k·p interpolation between the k-points): 67 s on 4 vCPUs (AMD EPYC)."]}}